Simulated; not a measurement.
{"formula": "La2WO6", "space_group": "P2_12_12_1", "property": "point defect", "of": {"defect": "La on W's site", "site": ["W", "4a", 0.0353, 0.3778, 0.1308]}, "method": {"name": "r²SCAN supercell at one k-point, searched from several starting structures in PBEsol, relaxed in VASP, given its energies by single points in our DFT code, corrected for its size, and set against HSE06's band edges", "program": "VASP 6.6.1 for the supercells' structures, with our DFT code for their energies, our DFT code for the band edges and the permittivity, and pydefect 0.10.1 for the correction", "known_error": "This sort of defect wasn't checked systematically, but donors' levels deeper than 0.1 eV were 0.4 eV from measured ones on average, and anion vacancies' 0.6 eV; formation energies were 0.5 eV off for Schottky and Frenkel pairs, nearly all in halides, and a like calculation of neutral oxygen vacancies was 0.8 eV off. All those tests but the oxygen vacancies' had VASP's energies for the supercells, and not our DFT code's. The cells weren't relaxed again in our DFT code, which would usually change the energies only slightly."}, "notes": ["Where La has a partly filled d or f shell, its levels are less sure, since r²SCAN misplaces such a shell.", "The remaining notes are on the crystal's structure and ground state.", "In a wide-gap oxide of Ti, V, Nb, Ta, Mo or W, the gap in r²SCAN is typically 0 to 15% below the measured edge of absorption, by our tests."], "caution": "The crystal's structure or ground state is in some doubt; see the notes after the results.", "values": {"host_band_gap_eV": 4.75, "stable_charges": null, "transition_levels": [{"charges": "+3/+2", "above_valence_band_eV": 1.26, "below_conduction_band_eV": 3.48}, {"charges": "+2/+1", "above_valence_band_eV": null, "below_conduction_band_eV": null}, {"charges": "+1/-1", "above_valence_band_eV": null, "below_conduction_band_eV": null}, {"charges": "-1/-3", "above_valence_band_eV": null, "below_conduction_band_eV": null}], "formation_energy_with_fermi_level_at_valence_band_top_eV": {"+3": -0.14, "+2": 1.12, "+1": 2.65, "0": null, "-1": 6.04, "-2": 7.9, "-3": 9.68}, "formation_energy_with_fermi_level_in_mid_gap_eV": 2.56, "growth_for_these_energies": {"favours_the_defect": "most", "chemical_potentials_from_elements_at_0_K_eV": {"La": -7.64, "W": -7.52}, "in_equilibrium_with": ["O₂ gas at 1000 K and 1 bar", "solid La₆WO₁₂ from the Materials Project"]}, "opposite_growth": {"chemical_potentials_from_elements_at_0_K_eV": {"La": -4.63, "W": 0.0}, "in_equilibrium_with": ["elemental W", "solid La₂W₂O₉ (structure by analogy)"], "adds_to_formation_energy_eV": 4.51}, "unpaired_electrons": {"+3": 0, "+2": 1, "+1": 0, "-1": 0, "-3": 0}}, "structure": {"cell": {"a": 7.517, "b": 10.39, "c": 12.809}, "sites": [["La", "4a", 0.02, 0.2229, 0.4131], ["La", "4a", 0.0676, 0.0844, 0.9154], ["La", "4a", 0.2367, 0.0476, 0.1739], ["La", "4a", 0.2387, 0.5544, 0.3657], ["W", "4a", 0.0353, 0.3778, 0.1308], ["W", "4a", 0.051, 0.7287, 0.819], ["O", "4a", 0.0011, 0.2928, 0.8162], ["O", "4a", 0.0227, 0.5576, 0.7701], ["O", "4a", 0.0256, 0.2033, 0.081], ["O", "4a", 0.0286, 0.9433, 0.0704], ["O", "4a", 0.0496, 0.5451, 0.2069], ["O", "4a", 0.0986, 0.9474, 0.4814], ["O", "4a", 0.1514, 0.2485, 0.6107], ["O", "4a", 0.1746, 0.6571, 0.9351], ["O", "4a", 0.1747, 0.3042, 0.2485], ["O", "4a", 0.1768, 0.8821, 0.8505], ["O", "4a", 0.1788, 0.8518, 0.2943], ["O", "4a", 0.2509, 0.5897, 0.5556]], "relaxed_in": "r²SCAN", "starting_structure": "a calculated one from the Materials Project"}, "ground_state": {"method": "r²SCAN", "program": "our DFT code", "energy_above_hull_meV_per_atom": 7, "magnetic_order": "none"}, "notes_on_the_results": {"notes": ["Charges from +3 to −3 were calculated, in a supercell of 144 atoms whose images lie 12.8 Å apart. There, at one mean-value k-point, away from Γ, VASP relaxed 27 defect structures with PBEsol, and then, with r²SCAN, the best at each charge that the defect held. A relaxation stops, often at its first step in the second functional, once it is predicted to gain under 4 meV more in the first or 8 meV in the second, and that gain is counted. One that runs out of steps may have up to 50 meV left. The size correction (after Kumagai and Oba) uses a static permittivity of 28 to 48 by axis. Of two sites it is on the one that is lowest at a charge of −3, by 0.29 eV in PBEsol. Its other charges were started only there, and on another site its levels may differ.", "Aligned by the mean electrostatic potential, HSE06's valence-band top lies 0.69 eV below r²SCAN's, and its conduction-band bottom 0.43 eV above r²SCAN's, whose gap is 3.63 eV with the supercell's settings. These values leave out spin–orbit coupling, which narrows the ground state's gap by 0.09 eV. Unless it is said below, a deep level stays put while those edges move, so its depth changes by that edge's shift.", "The formation energies and levels are from single points in our DFT code with r²SCAN, at the same k-point, on the structures that VASP relaxed: the perfect cell's and the defect's at charges of +3, +2, +1, 0, −1, −2 and −3. The elements' energies are our DFT code's too, as the chemical potentials are. The structures, the spins, the orbitals that decide which states count and the relaxation that follows a capture are VASP's. So are r²SCAN's own gap and band edges above.", "A charge between −1 and −3 may be stable too.", "At a charge of −3, it has 6 O at 2.30 to 2.43 Å, where W had 6 O at 1.89 to 2.00 Å, and one O atom has moved 0.7 Å away from the defect's site. At a charge of −1, it has 6 O at 2.19 to 2.43 Å, where W had 6 O at 1.89 to 2.00 Å, and one O atom has moved 1.6 Å off its site, and two O have formed a bond of 1.50 Å. At a charge of +1, it has 6 O at 2.24 to 2.48 Å, where W had 6 O at 1.89 to 2.00 Å, and lies 0.6 Å off the site, and 2 O atoms have moved 1.2 to 1.5 Å off their sites, and two O have formed a bond of 1.48 Å. At a charge of +2, with one unpaired electron and 77% of the atoms' spin on two O, it has 6 O at 2.20 to 2.57 Å, where W had 6 O at 1.89 to 2.00 Å, and lies 0.7 Å off the site, and one O atom has moved 2.4 Å off its site, and two O have formed a bond of 1.36 Å. At a charge of +3, it has 7 O at 2.22 to 2.67 Å, where W had 6 O at 1.89 to 2.00 Å, and lies 1.0 Å off the site, and 2 O atoms have moved 1.4 to 1.5 Å off their sites, and two O have formed a bond of 1.44 Å.", "O₂ is taken as no richer than at 1000 K and 1 bar, and all else is at 0 K. With the Fermi level near enough to the valence-band top, or near enough to the conduction-band bottom, its energy is below zero, so it would form until it had pushed the Fermi level back. The supercell's shape and volume were held, and the strain around this La reaches its images, so the formation energies may be too high or too low.", "This La has no valence electron left to give once the defect's charge is −3, so at −1, +1 and +3 the further holes are on the host's atoms. Only the nearest neighbours are listed, so longer bonds may be left out. In such a compound of W, HSE06's gap may be too wide as well as too narrow, and the levels' depths err with it. The edges' error also passes into the formation energies of charged states, and of those with a shallow or localised carrier.", "At some charges this defect may be lower with a carrier that traps itself beside it, since such a trap wasn't sought at every charge. So the values that this is likeliest to change aren't given, and the others are for the structures that were found.", "The remaining notes are on the crystal's structure and ground state.", "The crystal lies 7 meV per atom above another structure of this formula, one from the Materials Project in space group P2_12_12_1 too but with its atoms arranged differently."]}, "run_times": {"this_property": ["Our DFT code, r²SCAN single point (72 atoms, 12 k-points): 78 s on 4 vCPUs (Intel Xeon Platinum 8259CL).", "Our DFT code, HSE06 single point with band energies (72 atoms, 4 k-points, bands at 5 k-points): 13 min on 32 vCPUs (AMD EPYC).", "Our DFT code, r²SCAN single point with band energies (72 atoms, 24 k-points, bands at 4 k-points): 2.6 min on 4 vCPUs (Intel Xeon 6975P-C).", "Our DFT code, r²SCAN DFPT Γ-point phonons, permittivity and Born charges with their ground state (72 atoms, 12 k-points, further k-points of its own for the field's response): 10 min on 16 vCPUs (AMD EPYC).", "pydefect, finite-size charge corrections, 33 runs: 2 to 4 s each on 4 vCPUs, summing to 88 s.", "Our DFT code, r²SCAN single point, 8 runs (144 atoms, 1 k-point): from 2.4 min (charged cell) to 10 min (spin-polarised, charged cell) on 4 vCPUs (Intel Xeon), summing to 45 min.", "Its runs, timed or not, include those on the perfect crystal, and any on an element, but not those behind its hull of competing phases."]}}